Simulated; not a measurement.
{"material": "amorphous SiO₂/largely crystalline HfO₂ with an oxide layer of 75% Th and 25% Ge", "family": "dipole layers between amorphous silica and largely crystalline hafnia", "design": {"dopant": "Ge", "codopant": "Th", "share": 75}, "added_cations_1e14_per_cm2": {"Ge": 1.81, "Th": 5.44}, "method": "Learned potentials made this structure. NEP89 quenched the two films, and PET-MAD relaxed them, and then, with every mass set to 25 u, melted the middle of the stack at 5000 K, held it at 3200 K for 4.5 ps, cooled it to 1400 K in 9 ps and then to 100 K, and relaxed it. r²SCAN at 500 eV (PAW, Γ point, dipole correction) then relaxed it for up to 12 steps, towards 0.12 eV/Å. Atoms tagged 0 stayed where the potentials put them, and those tagged 2 moved as one body. The undoped stacks' and crystalline oxides' values were calculated beforehand in the DFT code, with the same PAW files. A threshold shift is the vacuum step of a blank, which is the same stack with a layer of HfO₂, less this stack's.", "check_against_measurements": "This method missed its check: for six elements, differences between mean shifts were 0.32 V off, where 0.25 was allowed and predicting no change gives 0.44. That supports a large change's direction, and not its size. The other quantities are unchecked. No measured shift was compared for Ge. No measured shift was compared for Th.", "limits": "There is no silicon channel, gate metal or fixed charge, and the layer was put at the interface by hand. The potentials have no explicit long-range electrostatics. PET-MAD's energies favour large dipoles more than r²SCAN's do, so it probably exaggerates differences between layers. The slab's free faces can set its gap. The melt's height is fixed by an assumed volume for each oxide, which the added thickness mostly repeats.", "note": "This is one small glass. Its step scatters from glass to glass by 0.6 to 1.2 V, depending on the layer, so only the mean of many is a prediction. A state's shares are as the DFT code divides it among the atoms, and another division would give other shares.", "zero_of_the_shifts": "The blank only adds HfO₂ to HfO₂, which should shift nothing, yet its vacuum step lies 0.26 ± 0.05 V from that of the stack with no layer, for an unknown cause. So the zero of these shifts is unsure by about that much, and those from the blank were mostly more negative than the measured ones.", "threshold_shift_of_all_cells_V": {"mean": -0.305, "standard_error": 0.062, "cells": 126, "mean_from_the_stack_with_no_layer": -0.036}, "r2SCAN": {"vacuum_step_hafnia_less_silica_eV": -2.094, "slab_gap_eV": 4.092, "highest_filled_state_shares": {"Si": 0.0, "O": 0.94, "Hf": 0.03, "Th": 0.01, "Ge": 0.01}, "lowest_empty_state_shares": {"Si": 0.0, "O": 0.39, "Hf": 0.61, "Th": 0.0, "Ge": 0.0}, "threshold_shift_V": 0.119, "largest_force_left_eV_per_angstrom": 0.083, "dopants": {"Ge": {"effective_coordination_number": 3.97, "oxygen_bond_angstrom": 1.752, "share_of_its_oxygens_on_Si": 0.12, "share_of_its_oxygens_on_Hf": 0.62}, "Th": {"effective_coordination_number": 5.74, "oxygen_bond_angstrom": 2.354, "share_of_its_oxygens_on_Si": 0.43, "share_of_its_oxygens_on_Hf": 0.53}}, "Si_O_Si_bridges": 40, "oxygens_on_one_Si": 16, "O_O_bonds": 0}, "structure_from_the_learned_potentials": {"cell_angstrom": [10.5, 10.5, 30.0], "elements": "Si Si O O O Si O Si Si O O Si O O Si O O O O O O Si O O Si Si Si Si O O O Si O O O O Si O Si O O O O O Si O O O Si O O Si O Si O O Si O O O Si O Si O O O O O Si O Si O O O O Hf O Hf O Hf O O Hf O Hf Hf O O Hf O O O Hf O Hf O Hf O O O Hf O Hf O Hf Hf O Hf O O O O O O O O O O O O Hf O O O O Hf Hf O O Hf O O O Hf Hf Hf O Hf O O Hf O O O O O Th O O Ge O O O O O Th Ge O O O O O Th Th Th O Th O", "tags": "011011000100011110110110101111011001110111111100100100111010000011000100212111112222122221121212211111221112212111212121221212121222212221112211111111111111111111111111", "positions_angstrom": [[5.265, 9.789, 6.427], [7.416, 5.867, 9.438], [3.607, 8.177, 14.667], [4.364, 3.748, 6.832], [8.479, 5.37, 10.575], [1.181, 5.845, 11.899], [2.082, 4.79, 7.483], [4.171, 7.804, 8.441], [0.012, 1.104, 7.154], [5.716, 9.305, 11.503], [4.382, 6.175, 8.16], [0.307, 8.926, 6.163], [2.952, 1.602, 7.637], [0.811, 2.733, 14.617], [8.879, 9.092, 11.413], [8.545, 2.733, 15.103], [6.919, 7.228, 14.863], [5.263, 8.869, 7.805], [0.232, 4.48, 11.751], [1.057, 6.654, 13.283], [6.665, 4.502, 8.953], [5.379, 7.838, 10.988], [1.789, 2.928, 9.375], [0.81, 10.486, 6.266], [0.404, 0.022, 13.002], [8.231, 9.89, 6.4], [2.988, 9.554, 14.128], [7.661, 8.466, 14.08], [0.467, 6.522, 10.587], [1.413, 1.086, 12.302], [0.596, 0.721, 8.652], [6.987, 3.021, 15.553], [3.94, 9.181, 19.122], [3.448, 6.298, 5.791], [4.139, 8.991, 5.501], [10.38, 9.388, 12.014], [2.901, 0.67, 11.757], [6.653, 2.537, 11.012], [2.056, 1.378, 8.97], [3.963, 1.732, 12.351], [9.108, 8.349, 10.001], [6.767, 9.846, 14.305], [4.064, 7.98, 10.021], [6.817, 4.642, 15.621], [10.054, 5.143, 10.389], [1.301, 9.79, 14.227], [1.498, 8.148, 5.372], [10.365, 4.466, 8.959], [9.951, 1.955, 14.945], [6.758, 9.815, 5.741], [2.825, 8.132, 7.582], [5.891, 3.411, 9.904], [8.307, 6.558, 8.252], [2.994, 7.885, 5.975], [6.467, 7.024, 10.068], [2.839, 0.575, 10.142], [4.247, 5.269, 11.898], [8.932, 0.849, 6.791], [9.155, 8.751, 14.651], [9.318, 9.075, 5.473], [3.603, 5.219, 7.052], [0.397, 2.699, 7.044], [4.455, 2.186, 7.439], [5.073, 0.924, 6.602], [4.83, 4.352, 10.728], [2.698, 5.497, 11.563], [5.297, 2.321, 8.838], [10.45, 8.149, 7.581], [1.056, 3.74, 8.152], [9.798, 5.682, 15.316], [9.045, 8.014, 8.41], [8.076, 9.159, 7.833], [2.205, 5.564, 24.569], [0.338, 9.754, 18.957], [9.201, 5.564, 24.565], [0.642, 5.72, 20.338], [1.34, 4.836, 18.624], [3.911, 5.405, 20.535], [9.082, 6.921, 20.726], [7.288, 0.51, 20.583], [9.194, 2.754, 24.625], [2.2, 0.313, 24.575], [0.452, 1.605, 24.203], [0.456, 0.352, 22.619], [10.4, 9.299, 16.017], [9.207, 9.442, 23.105], [9.206, 0.315, 24.576], [0.451, 3.078, 22.816], [3.953, 6.853, 24.201], [6.019, 2.11, 14.58], [9.383, 4.049, 17.677], [5.702, 8.003, 24.628], [7.299, 5.808, 20.396], [5.698, 0.313, 24.561], [0.626, 0.396, 20.547], [7.46, 0.346, 22.618], [2.204, 4.191, 23.097], [9.365, 4.32, 20.611], [7.511, 7.178, 18.768], [2.363, 2.567, 16.802], [5.848, 2.936, 18.987], [5.74, 9.63, 20.907], [9.198, 4.189, 23.099], [7.439, 5.6, 22.619], [2.826, 4.517, 17.395], [3.959, 0.344, 20.283], [4.835, 1.101, 18.343], [5.696, 4.193, 23.101], [2.205, 2.755, 24.625], [5.476, 6.826, 20.23], [2.203, 8.006, 24.627], [3.189, 9.74, 12.51], [0.237, 7.115, 18.891], [5.557, 1.677, 20.629], [7.457, 8.324, 22.816], [7.099, 4.634, 18.768], [5.698, 5.561, 24.579], [9.202, 9.963, 20.943], [3.941, 0.344, 22.613], [2.29, 1.252, 19.515], [5.703, 9.435, 23.098], [5.695, 2.754, 24.625], [10.404, 1.933, 19.253], [3.954, 8.32, 22.808], [7.471, 9.776, 19.018], [3.948, 1.604, 24.195], [1.278, 1.245, 17.709], [3.95, 3.068, 22.8], [5.756, 4.369, 20.98], [7.452, 6.853, 24.203], [0.456, 8.324, 22.806], [0.457, 5.601, 22.614], [7.445, 3.074, 22.806], [9.198, 8.422, 19.312], [0.456, 6.857, 24.197], [2.204, 9.441, 23.099], [3.957, 5.597, 22.617], [5.872, 8.473, 19.046], [3.66, 6.428, 17.265], [2.212, 9.778, 21.042], [7.448, 1.607, 24.197], [9.208, 8.003, 24.628], [2.187, 4.414, 21.055], [4.303, 4.033, 15.938], [6.654, 2.356, 17.027], [8.011, 8.176, 12.487], [3.09, 2.861, 14.464], [8.172, 0.036, 11.35], [9.198, 8.363, 17.244], [0.884, 6.229, 14.973], [5.627, 8.777, 17.084], [4.979, 6.725, 12.154], [1.832, 10.015, 16.94], [1.114, 7.633, 16.027], [7.803, 2.216, 19.599], [8.317, 5.897, 16.845], [9.198, 3.242, 19.178], [10.188, 0.968, 16.296], [2.476, 6.823, 20.209], [2.2, 5.142, 15.35], [4.313, 4.651, 13.404], [4.156, 4.108, 18.907], [4.788, 6.229, 15.142], [5.516, 0.289, 16.305], [2.216, 8.04, 18.217], [3.659, 0.378, 14.884], [6.385, 0.788, 12.328], [9.723, 0.85, 13.742]]}, "structure_after_r2SCAN": {"cell_angstrom": [10.5, 10.5, 30.0], "elements": "Si Si O O O Si O Si Si O O Si O O Si O O O O O O Si O O Si Si Si Si O O O Si O O O O Si O Si O O O O O Si O O O Si O O Si O Si O O Si O O O Si O Si O O O O O Si O Si O O O O Hf O Hf O Hf O O Hf O Hf Hf O O Hf O O O Hf O Hf O Hf O O O Hf O Hf O Hf Hf O Hf O O O O O O O O O O O O Hf O O O O Hf Hf O O Hf O O O Hf Hf Hf O Hf O O Hf O O O O O Th O O Ge O O O O O Th Ge O O O O O Th Th Th O Th O", "tags": "011011000100011110110110101111011001110111111100100100111010000011000100212111112222122221121212211111221112212111212121221212121222212221112211111111111111111111111111", "positions_angstrom": [[5.265, 9.789, 6.427], [7.454, 5.839, 9.436], [3.903, 8.01, 14.612], [4.364, 3.748, 6.832], [8.502, 5.332, 10.586], [1.307, 5.78, 11.812], [2.082, 4.79, 7.483], [4.171, 7.804, 8.441], [0.012, 1.104, 7.154], [5.87, 9.22, 11.536], [4.382, 6.175, 8.16], [0.307, 8.926, 6.163], [2.952, 1.602, 7.637], [1.027, 2.469, 14.706], [9.085, 9.016, 11.412], [8.778, 2.432, 15.163], [7.205, 6.958, 14.742], [5.263, 8.869, 7.805], [0.339, 4.427, 11.712], [1.401, 6.47, 13.262], [6.665, 4.502, 8.953], [5.441, 7.798, 10.975], [1.793, 2.923, 9.379], [0.81, 10.486, 6.266], [0.636, -0.185, 13.022], [8.231, 9.89, 6.4], [3.21, 9.33, 14.026], [7.924, 8.262, 14.059], [0.468, 6.512, 10.618], [1.666, 0.933, 12.407], [0.596, 0.721, 8.652], [7.192, 2.72, 15.482], [4.341, 8.721, 19.036], [3.448, 6.298, 5.791], [4.139, 8.991, 5.501], [10.62, 9.248, 11.962], [3.072, 0.463, 11.685], [6.817, 2.473, 10.92], [2.056, 1.378, 8.97], [4.198, 1.488, 12.223], [9.186, 8.318, 9.979], [6.996, 9.608, 14.335], [4.12, 7.998, 10.025], [7.067, 4.345, 15.555], [10.08, 5.121, 10.405], [1.53, 9.518, 14.208], [1.498, 8.148, 5.372], [10.365, 4.466, 8.959], [10.187, 1.661, 15.011], [6.758, 9.815, 5.741], [2.825, 8.132, 7.582], [5.977, 3.355, 9.886], [8.307, 6.558, 8.252], [2.994, 7.885, 5.975], [6.512, 7.0, 10.047], [2.846, 0.503, 10.09], [4.276, 5.221, 11.802], [8.932, 0.849, 6.791], [9.41, 8.566, 14.656], [9.318, 9.075, 5.473], [3.603, 5.219, 7.052], [0.397, 2.699, 7.044], [4.455, 2.186, 7.439], [5.073, 0.924, 6.602], [4.907, 4.233, 10.738], [2.788, 5.497, 11.284], [5.297, 2.321, 8.838], [10.45, 8.149, 7.581], [1.056, 3.74, 8.152], [10.051, 5.386, 15.128], [9.045, 8.014, 8.41], [8.076, 9.159, 7.833], [2.614, 5.073, 24.436], [0.665, 9.332, 18.766], [9.61, 5.073, 24.433], [1.069, 5.244, 20.212], [1.711, 4.359, 18.51], [4.318, 4.967, 20.408], [9.447, 6.465, 20.628], [7.684, 0.04, 20.456], [9.603, 2.263, 24.492], [2.609, -0.178, 24.442], [0.861, 1.114, 24.07], [0.865, -0.139, 22.487], [10.691, 8.966, 16.029], [9.616, 8.952, 22.973], [9.615, -0.176, 24.444], [0.86, 2.587, 22.684], [4.362, 6.362, 24.069], [6.276, 1.871, 14.427], [9.777, 3.608, 17.565], [6.111, 7.512, 24.496], [7.697, 5.342, 20.29], [6.107, -0.178, 24.429], [1.007, -0.079, 20.4], [7.87, -0.145, 22.486], [2.613, 3.7, 22.965], [9.738, 3.854, 20.512], [7.883, 6.706, 18.674], [2.842, 2.172, 16.694], [6.218, 2.498, 18.936], [6.151, 9.156, 20.787], [9.607, 3.698, 22.967], [7.848, 5.109, 22.486], [3.216, 4.143, 17.273], [4.356, -0.113, 20.172], [5.203, 0.645, 18.315], [6.105, 3.702, 22.969], [2.614, 2.265, 24.493], [5.869, 6.367, 20.123], [2.612, 7.515, 24.495], [3.306, 9.497, 12.389], [0.654, 6.699, 18.836], [5.97, 1.209, 20.565], [7.866, 7.833, 22.684], [7.522, 4.16, 18.677], [6.107, 5.07, 24.447], [9.6, 9.474, 20.824], [4.35, -0.147, 22.481], [2.674, 0.792, 19.414], [6.112, 8.944, 22.966], [6.104, 2.263, 24.493], [10.815, 1.526, 19.199], [4.363, 7.829, 22.676], [7.855, 9.31, 18.896], [4.357, 1.113, 24.062], [1.688, 0.911, 17.605], [4.359, 2.577, 22.668], [6.153, 3.884, 20.851], [7.861, 6.362, 24.071], [0.865, 7.833, 22.674], [0.866, 5.11, 22.482], [7.854, 2.583, 22.674], [9.571, 7.948, 19.206], [0.865, 6.366, 24.064], [2.613, 8.951, 22.967], [4.366, 5.106, 22.485], [6.261, 8.018, 18.909], [4.025, 6.081, 17.171], [2.583, 9.29, 20.897], [7.857, 1.116, 24.065], [9.617, 7.512, 24.496], [2.608, 3.939, 20.931], [4.582, 3.788, 15.71], [6.812, 2.006, 16.913], [8.253, 8.058, 12.463], [3.27, 2.63, 14.312], [8.415, -0.027, 11.387], [9.523, 7.857, 17.15], [1.154, 5.934, 14.909], [5.953, 8.362, 16.96], [5.049, 6.646, 12.111], [2.254, 9.688, 16.86], [1.422, 7.317, 15.973], [8.192, 1.733, 19.439], [8.669, 5.452, 16.748], [9.574, 2.794, 19.064], [10.482, 0.637, 16.325], [2.887, 6.356, 20.08], [2.387, 4.804, 15.359], [4.254, 4.577, 13.29], [4.566, 3.71, 18.761], [5.074, 6.017, 15.034], [5.717, -0.106, 16.181], [2.587, 7.668, 18.125], [3.899, 0.168, 14.713], [6.59, 0.719, 12.272], [9.952, 0.612, 13.772]]}, "run_times": ["melt and quench of 2 cells with the learned potential PET-MAD, 64 runs (168 atoms): 3,576 to 6,918 s each on 4 vCPUs (AMD EPYC, Intel Xeon).", "r²SCAN relaxation, 127 runs (168 atoms): 183 to 1,219 s each on 16 vCPUs (AMD EPYC, Intel Xeon).", "HSE06 single point, 4 runs (168 atoms): 518 to 1,259 s each on 16 vCPUs (AMD EPYC, Intel Xeon)."]}